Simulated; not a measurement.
{"formula": "SnO2", "space_group": "P4_2/mnm", "property": "band gap's change with temperature", "method": {"name": "the non-adiabatic theory of Allen, Heine and Cardona, with r²SCAN's electrons and harmonic phonons from displaced atoms in a supercell, and a learned potential's thermal expansion", "program": "VASP 6.6.1, with our DFT code for the Born charges, the electronic permittivity and the expansion's effect on the gap; UPET 0.3.1 for the learned potentials; phonopy 4.13.0 to test the phonons; and our own scripts for the force constants, the longest polar waves, Fröhlich's estimate and the expansion", "known_error": "In our tests on tetrahedral group IV, III–V and II–VI semiconductors, 12 slopes near 300 K were typically 12% off measurement, mostly too gentle, and 15 zero-point shifts 40% off (most against the values in Miglio et al., arXiv:2011.12765), mostly too large in size, but other crystals may err far more: in LiH the method missed nearly all of the gap's measured fall from 0 to 300 K."}, "notes": ["Each shift, and each change of the cell, is from the static crystal, whose atoms are at rest. A band edge's shift is positive upward in energy. The edges' wave vectors are the ground state's, and a real or warm crystal may order its valleys otherwise. Excitons, spin–orbit coupling and the phonons' anharmonicity are left out.", "The thermal expansion is by the quasi-harmonic approximation to first order, in the learned potential PET-OMAD, on a structure that the potential relaxed and DFT didn't. Its strains are put on the cell that is given, and DFT gives their effect on the gap.", "Such potentials' expansions are typically 10 to 20% off measurement, and sometimes far more, and they often err on which axis expands more.", "The phonons were calculated in one supercell, of 72 atoms and with one wave vector for its electrons, and interpolated to a mesh of 20×20×30, with a correction for longer polar waves.", "A broadening of the levels by 20 meV leaves the polar phonons' part of the slope unsure by about 20%, and usually too steep.", "Fröhlich's binding, αħω, is what the field of the polar phonons alone would give a carrier at its band edge, and is only for comparison. Its mass is the square of the mean of √m over directions and over the edge's bands, a polar phonon's energy from the edge.", "The gap at 300 K is the ground state's gap without spin–orbit coupling plus the shift, so it has that gap's error.", "The remaining notes are on the crystal's structure and ground state.", "The gap of an oxide of Zn, Cd, In or tetravalent Sn in r²SCAN is often half the real one."], "values": {"slope_at_300_K_meV_per_K": -0.54, "zero_point_shift_meV": -379, "shift_at_300_K_meV": -458, "change_from_0_to_300_K_meV": -79, "band_gap_at_300_K_in_r²SCAN_eV": 1.31, "by_vibrations_at_a_fixed_lattice": {"slope_at_300_K_meV_per_K": -0.4, "zero_point_shift_meV": -304, "shift_at_300_K_meV": -365}, "by_thermal_expansion": {"slope_at_300_K_meV_per_K": -0.14, "zero_point_shift_meV": -75, "shift_at_300_K_meV": -93}, "valence_edge_at_a_fixed_lattice": {"at": "Γ", "slope_at_300_K_meV_per_K": 0.26, "zero_point_shift_meV": 202, "shift_at_300_K_meV": 241}, "conduction_edge_at_a_fixed_lattice": {"at": "Γ", "slope_at_300_K_meV_per_K": -0.14, "zero_point_shift_meV": -102, "shift_at_300_K_meV": -124}, "frohlich_coupling": {"hole": 2.6, "electron": 1.0}, "frohlich_binding_meV": {"hole": 188, "electron": 72}, "frohlich_mass_m_e": {"hole": 1.5, "electron": 0.22}, "mean_electronic_permittivity": 4.1, "mean_static_permittivity": 11.0, "mean_polar_phonon_meV": 71, "mean_phonon_meV": 48, "rms_displacement_along_one_axis_pm": {"O": {"0 K": 5.3, "300 K": 7.4}, "Sn": {"0 K": 2.9, "300 K": 5.4}}, "volume_change_in_a_learned_potential_percent": {"0 K": 0.67, "300 K": 0.85}, "axes_change_at_300_K_in_a_learned_potential_percent": {"a": 0.33, "c": 0.2}}, "measured": ["The measured band gap is about 3.59 eV, with the exciton binding energy added, at an unstated temperature, by two-photon absorption, taken here to be of the form with space group P4_2/mnm (assessed by Schleife et al., Physical Review B, 2011).", "A measured gap includes the effects of vibrations and of spin–orbit coupling, which usually narrow it, and an optical one is lower again by the exciton's binding. Where the gap is indirect, a value that isn't said to be direct or indirect may be the lowest direct gap.", "Measured: band gap 3.8 eV (rutile, powder, UV-vis-NIR diffuse reflectance).", "Measured: band gap 3.5 eV (rutile).", "Measured: band gap 3.6 eV (n-type).", "Measured: electronic permittivity 4 (rutile, directional average).", "Measured: electronic permittivity 3.92 (rutile, low temperature).", "Measured: electronic permittivity 4 (rutile).", "Measured: static permittivity 9 (ceramic).", "Measured: static permittivity 13 (cassiterite, natural mineral, dielectric-liquid separation method).", "Measured: static permittivity 14 (cassiterite, natural mineral grains)."], "structure": {"cell": {"a": 4.76, "c": 3.201}, "sites": [["Sn", "2a", 0, 0, 0], ["O", "4f", 0.3059, 0.3059, 0]], "relaxed_in": "r²SCAN", "starting_structure": "a measured one from the Crystallography Open Database"}, "ground_state": {"method": "r²SCAN", "program": "our DFT code", "energy_above_hull_meV_per_atom": 0, "band_gap_eV": 1.77, "band_gap_with_spin_orbit_eV": 1.77, "magnetic_order": "none"}, "notes_on_the_results": {"notes": ["A second learned potential, PET-MAD, gives its own expansion, likewise of a structure that it relaxed, which moves the gap by −72 meV at 0 K and −90 meV at 300 K, with a slope of −0.130 meV/K.", "Halving that mesh moves the shifts at 0 and 300 K by 13 and 12 meV, and the slope by 0.01 meV/K.", "In VASP's runs for the vibrations, the gap between the wave vectors of the ground state's edges is 1.79 eV before any shift."]}, "run_times": {"this_property": ["Our DFT code, r²SCAN single point, 8 runs (6 atoms): from 2 s (192 k-points) to 13 s (504 k-points) on 4 vCPUs (Intel Xeon), summing to 50 s.", "Our DFT code, r²SCAN DFPT permittivity and Born charges with their ground state (6 atoms, 192 k-points, 768-point k-mesh for the field's response in a reduced basis): 2.8 min on 4 vCPUs (Intel Xeon).", "The learned potential PET-OMAD, relaxation, and quasi-harmonic phonons in supercells (6-atom unit cell): 66 s on 4 vCPUs (AMD EPYC).", "Our DFT code, r²SCAN single point with band energies, 7 runs (6 atoms, 175 k-points, bands at 54 k-points): 2 to 10 s each on 4 vCPUs (Intel Xeon), summing to 28 s.", "The learned potential PET-MAD, relaxation, and quasi-harmonic phonons in supercells (6-atom unit cell): 90 s on 4 vCPUs (AMD EPYC)."]}}